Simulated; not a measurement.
{"formula": "Ca2ScIn3", "space_group": "Cmmm", "property": "electric field gradients and quadrupole couplings", "method": {"name": "r²SCAN", "program": "dft", "known_error": "In our tests on 74 crystals, 83 quadrupole couplings of various elements lay typically 10% from the measured ones, and within 25% four times in five, though small ones can be far off."}, "notes": ["The gradients are for atoms at rest. Vzz is the tensor's principal value of largest size. A coupling is the size of eQVzz/h, for the isotope's tabulated quadrupole moment Q (Stone, IAEA, INDC(NDS)-0833, 2021). A site's number counts its element's sites in the structure's order.", "Spin–orbit coupling is left out, which can move the gradients at and beside In. In our tests it moved some heavy elements' by next to nothing, and Bi's in Bi₂Se₃ by over half."], "caution": "Some of these results are doubtful; see the notes after them.", "values": {"sites": {"Ca1": {"Vzz_1e21_V_per_m2": 0.36, "asymmetry": 0.6, "isotope": "43Ca", "quadrupole_coupling_size_MHz": 0.352, "highest_NQR_line_MHz": 0.073}, "Ca2": {"Vzz_1e21_V_per_m2": 1.14, "asymmetry": 0.68, "isotope": "43Ca", "quadrupole_coupling_size_MHz": 1.13, "highest_NQR_line_MHz": 0.229}, "Ca3": {"Vzz_1e21_V_per_m2": -0.72, "asymmetry": 0.5, "isotope": "43Ca", "quadrupole_coupling_size_MHz": 0.708, "highest_NQR_line_MHz": 0.148}, "Sc": {"Vzz_1e21_V_per_m2": -0.68, "asymmetry": 0.87, "isotope": "45Sc", "quadrupole_coupling_size_MHz": 3.59, "highest_NQR_line_MHz": 0.708}, "In1": {"Vzz_1e21_V_per_m2": 3.02, "asymmetry": 0.96, "Vzz_axis": "along a", "isotope": "115In", "quadrupole_coupling_size_MHz": 56.4, "highest_NQR_line_MHz": 8.67}, "In2": {"Vzz_1e21_V_per_m2": 2.3, "asymmetry": 0.33, "Vzz_axis": "towards a neighbouring Ca", "isotope": "115In", "quadrupole_coupling_size_MHz": 42.9, "highest_NQR_line_MHz": 7.09}}}, "structure": {"cell": {"a": 5.257, "b": 15.788, "c": 7.532}, "sites": [["Ca", "2a", 0, 0, 0], ["Ca", "2d", 0, 0, 0.5], ["Ca", "4i", 0, 0.337, 0], ["Sc", "4j", 0, 0.3344, 0.5], ["In", "4l", 0, 0.5, 0.2675], ["In", "8n", 0, 0.1719, 0.2686]], "relaxed_in": "r²SCAN", "starting_structure": "a calculated one from the Alexandria database"}, "ground_state": {"method": "r²SCAN", "program": "dft", "energy_above_hull_meV_per_atom": 38, "magnetic_order": "none"}, "notes_on_the_results": {"notes": ["At In1, a coarser mesh of k-points changes the gradient by 7%.", "At In2, a coarser mesh of k-points changes the gradient by 6%.", "By Löwdin's projections, In1's p orbital along the axis of Vzz holds 0.79 electrons, and the two across it 0.83 each on average; In2's p orbital along the axis of Vzz holds 0.78 electrons, and the two across it 0.82 each on average. These counts move charge from anions to cations, so they compare only between sites with like neighbours, and to about 0.03 electron. In our tests an imbalance of under 0.2 electron followed the gradient poorly.", "At Ca1, Ca2, Ca3 and Sc, a coarser mesh of k-points may change the gradient by up to a quarter, or by 0.04 × 10²¹ V/m² where it is small.", "Where the asymmetry is near 1, Vzz's sign and axis say little."]}, "run_times": {"this_property": ["r²SCAN single point with electric field gradients, 2 runs (12 atoms): 9 s (320 k-points) and 15 s (576 k-points) on 16 vCPUs (AMD EPYC).", "r²SCAN single point (12 atoms, 320 k-points): 16 s on 16 vCPUs (AMD EPYC).", "Together these used 11 vCPU-minutes."]}}